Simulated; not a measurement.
{"formula": "Mg2Ga2SeS4", "space_group": "P-3m1", "property": "band gap under pressure", "method": {"name": "r²SCAN+rVV10, from cells of slightly less and more volume with the shape and atoms relaxed, at 0 K", "program": "dft", "known_error": "In our tests of r²SCAN on nine mostly stiff crystals without moments, the gap's dE/d ln V was on average 1.0 eV from the measured one and its dE/dP 7 meV per GPa, though a soft crystal's error per GPa can be many times that."}, "notes": ["Its molecules, chains or layers are only weakly bound to one another, so the modulus, and any slope per GPa, is rough."], "caution": "The crystal's structure or ground state is in some doubt; see the notes after the results.", "values": {"gap_slope_with_pressure_meV_per_GPa": 66.3, "gap_slope_with_log_volume_eV": -2.82, "least_direct_gap_slope_with_log_volume_eV": -2.82, "hydrostatic_bulk_modulus_GPa": 42.6}, "structure": {"cell": {"a": 3.734, "c": 15.343}, "sites": [["Mg", "2d", "1/3", "2/3", 0.1056], ["Ga", "2d", "1/3", "2/3", 0.6661], ["Se", "1a", 0, 0, 0], ["S", "2d", "1/3", "2/3", 0.3971], ["S", "2d", "1/3", "2/3", 0.8084]], "relaxed_in": "r²SCAN+rVV10", "starting_structure": "a calculated one, made by putting other elements into a structure from the Materials Project or the Crystallography Open Database and relaxing it with the learned potential PET-OMat"}, "ground_state": {"method": "r²SCAN+rVV10", "program": "dft", "energy_above_hull_meV_per_atom": 42, "band_gap_eV": 0.89, "magnetic_order": "none"}, "notes_on_the_results": {"notes": ["With 2% less and more volume (steps of 0.02 in ln V), and the shape and atoms relaxed, the pressure changes by +0.97 and −0.73 GPa, which is a bulk modulus of 42.6 GPa. Each 1% of volume changes a by 0.21% and c by 0.59%.", "The r²SCAN+rVV10 gap changes by +63 meV when squeezed and by −50 meV when stretched, so dE/d ln V is −2.82 eV and dE/dP is 66.3 meV per GPa.", "The gap stays direct, so the least direct gap has nearly the same slope.", "The remaining notes are on the crystal's structure and ground state.", "At its size, the gap in r²SCAN+rVV10 is typically 20 to 40% too narrow, by our tests, and can be under half the real one."]}, "run_times": {"this_property": ["r²SCAN+rVV10 relaxation in a fixed cell, 7 runs (9 atoms, 300 k-points): from 6 s (1 step) to 18 s (5 steps) on 16 vCPUs (AMD EPYC), summing to 77 s.", "r²SCAN+rVV10 single point with band energies, 3 runs (9 atoms, bands at 33 k-points): from 9 s (162 k-points) to 10 s (144 k-points) on 4 vCPUs (AMD EPYC), summing to 28 s.", "Together these used 22 vCPU-minutes."]}}